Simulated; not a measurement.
{"material": "amorphous Al₀.₆Hf₀.₄O₁.₄₆N₀.₁₆ on GaN", "family": "amorphous insulators on GaN and silicon carbide", "design": {"channel": "GaN", "host": "Al", "guest": "Hf", "share": 0.4, "nitrogen": 0.1}, "what": "one cell of amorphous Al₀.₆Hf₀.₄O₁.₄₆N₀.₁₆", "formula": "Al27Hf18N7O66", "method": "Quenched from the melt with the learned potential PET-MAD, which also gave the vibrations, and relaxed with its cell in r²SCAN (our DFT code). The gap with vibrations is from one snapshot, so its difference from the gap at rest is noisy. A gap is at Γ. It passes over one filled level for every 20 anions, and up to as many empty ones that are spread over fewer than ten atoms. The optical permittivity is from r²SCAN in VASP.", "check_against_measurements": {"summary": "Barriers for holes were compared with 18 photoemission values from three groups, mostly of simple oxides on GaN. A change of insulator within one group's values was 0.63 eV off, against 1.03 eV for predicting no change, but among the metal oxides alone it was hardly better than predicting no change. Barriers for electrons failed the same check (1.6 eV off, no better than no change), and oxynitrides, the interface's own dipole and the other properties are unchecked.", "properties": {"barrier for holes": {"bar": "missed, with an error in a change of 0.63 eV, where 0.5 was allowed and predicting no change gives 1.03", "least_change_taken_as_resolved": "0.65 eV"}}, "failed": {"barrier for electrons": "an error in a change of 1.63 eV, against a bar of 0.50 and 1.60 for predicting no change"}}, "known_limit": "Against 12 measured cases on GaN and SiC, ten of this method's conduction edges were within about 0.8 eV, as often high as low. MgO's was about 3 eV too low, and that of an oxide of Al and Ti 1.5 eV too high. So a change in the barrier for electrons between insulators was no better than predicting none.", "caveats": ["By our own rule, a cell is partly crystallised if its cations' strongest Bragg peak is over half a perfect crystal's. Glassy ones have 0.15 to 0.4 of it, and some lie between.", "The hybrid's gaps of these glasses can miss those of real films by about 2 eV either way. Silica's is 9.9 eV against a measured 8.9 (Afanas'ev and Stesmans, 2000), and MgO's barriers on GaN are 2.3 eV for holes and 0.1 for electrons, against a measured 1.2 and 2.8 (Supardan and colleagues, 2019)."], "quench_ps": 14.4, "partly_crystallised": false, "density_g_cm3": 5.771, "optical_permittivity_zz": 3.402, "gap_ev": {"r2scan": 4.208, "hse06": 5.239, "dielectric_dependent_pbe0": 6.404, "dielectric_dependent_pbe0_with_vibrations": 6.406}, "cations": {"Al": {"anions_around": 4.481, "median_bond_angstrom": 1.821}, "Hf": {"anions_around": 6.278, "median_bond_angstrom": 2.119}}, "largest_force_left_ev_angstrom": 0.049, "structure_from_learned_potential": {"lattice_angstrom": [[11.368, 0.0, 0.0], [0.0, 11.368, 0.0], [0.0, 0.0, 11.368]], "sites_fractional": [["O", 0.3498, 0.8297, 0.851], ["O", 0.982, 0.9166, 0.7561], ["O", 0.7159, 0.6446, 0.1612], ["O", 0.8019, 0.3974, 0.1548], ["Al", 0.6732, 0.7934, 0.7289], ["Al", 0.5472, 0.2929, 0.2933], ["Al", 0.8761, 0.8861, 0.8838], ["Al", 0.2336, 0.1449, 0.6104], ["O", 0.4844, 0.1262, 0.8863], ["O", 0.9673, 0.8717, 0.4994], ["O", 0.1654, 0.9271, 0.2635], ["Al", 0.7104, 0.1828, 0.429], ["Hf", 0.1315, 0.3232, 0.2292], ["O", 0.303, 0.1147, 0.4644], ["Al", 0.9212, 0.0718, 0.7367], ["Hf", 0.1381, 0.7891, 0.8902], ["Al", 0.1889, 0.0649, 0.8522], ["O", 0.1236, 0.5549, 0.6404], ["O", 0.691, 0.0293, 0.4612], ["Al", 0.7041, 0.4963, 0.2236], ["O", 0.1804, 0.7537, 0.0757], ["Al", 0.9263, 0.405, 0.0494], ["O", 0.3527, 0.2403, 0.6507], ["Al", 0.8321, 0.2412, 0.2156], ["O", 0.8375, 0.0431, 0.865], ["O", 0.7296, 0.5222, 0.3727], ["Al", 0.3549, 0.5559, 0.5031], ["Hf", 0.5928, 0.1957, 0.0106], ["O", 0.9214, 0.6202, 0.5011], ["O", 0.9385, 0.68, 0.1555], ["O", 0.0722, 0.4789, 0.2915], ["O", 0.2284, 0.1587, 0.214], ["O", 0.966, 0.4022, 0.5009], ["Al", 0.945, 0.746, 0.4132], ["O", 0.3204, 0.4551, 0.7305], ["O", 0.3391, 0.8052, 0.232], ["O", 0.5546, 0.442, 0.2307], ["O", 0.1223, 0.2648, 0.6298], ["O", 0.6399, 0.1345, 0.6719], ["Al", 0.8191, 0.9378, 0.5029], ["Hf", 0.3615, 0.8545, 0.6526], ["Hf", 0.8046, 0.4817, 0.5176], ["O", 0.111, 0.4005, 0.8092], ["Hf", 0.3917, 0.6706, 0.9515], ["N", 0.2234, 0.6264, 0.8819], ["O", 0.3595, 0.9891, 0.0852], ["O", 0.4765, 0.4634, 0.5268], ["O", 0.6932, 0.2535, 0.2914], ["Hf", 0.5014, 0.8938, 0.1852], ["N", 0.5275, 0.2242, 0.4438], ["Hf", 0.3845, 0.3037, 0.8318], ["Al", 0.8381, 0.1755, 0.9517], ["Hf", 0.8287, 0.6834, 0.0152], ["O", 0.0516, 0.1248, 0.812], ["O", 0.9787, 0.2811, 0.1573], ["O", 0.092, 0.2355, 0.3772], ["O", 0.6778, 0.9022, 0.2169], ["O", 0.1667, 0.9535, 0.967], ["Hf", 0.1693, 0.0747, 0.3637], ["Al", 0.2303, 0.791, 0.358], ["O", 0.8329, 0.8838, 0.0378], ["Hf", 0.9612, 0.2191, 0.5136], ["O", 0.2389, 0.4482, 0.4983], ["Al", 0.022, 0.2777, 0.8029], ["O", 0.7711, 0.291, 0.5285], ["O", 0.6284, 0.6764, 0.6477], ["O", 0.5126, 0.3465, 0.957], ["O", 0.8843, 0.0638, 0.5858], ["O", 0.0958, 0.0709, 0.5277], ["Hf", 0.0978, 0.9089, 0.6175], ["O", 0.7589, 0.7803, 0.8545], ["N", 0.0933, 0.7, 0.3548], ["N", 0.4778, 0.2326, 0.1567], ["Al", 0.7018, 0.7567, 0.2738], ["Al", 0.1882, 0.4063, 0.6565], ["O", 0.4052, 0.5947, 0.1157], ["O", 0.264, 0.1923, 0.8851], ["Al", 0.4677, 0.3099, 0.5695], ["O", 0.5465, 0.8974, 0.7532], ["O", 0.897, 0.2423, 0.712], ["N", 0.242, 0.0047, 0.7046], ["O", 0.9414, 0.2906, 0.9384], ["O", 0.8032, 0.8008, 0.3807], ["Al", 0.4169, 0.6659, 0.2529], ["Al", 0.4528, 0.0795, 0.4398], ["Hf", 0.0817, 0.5366, 0.4617], ["Al", 0.1708, 0.4792, 0.928], ["Al", 0.6182, 0.9981, 0.61], ["Al", 0.2259, 0.9001, 0.1173], ["O", 0.3291, 0.6394, 0.375], ["O", 0.535, 0.3468, 0.713], ["O", 0.8722, 0.1692, 0.3639], ["Hf", 0.0902, 0.6257, 0.1807], ["Al", 0.3717, 0.1188, 0.177], ["O", 0.081, 0.4745, 0.0596], ["O", 0.7343, 0.8914, 0.6272], ["Al", 0.2434, 0.6202, 0.7175], ["O", 0.5459, 0.7427, 0.2868], ["N", 0.7729, 0.1423, 0.0942], ["O", 0.505, 0.5917, 0.8573], ["O", 0.7155, 0.2497, 0.8874], ["O", 0.2887, 0.3961, 0.2119], ["Al", 0.7411, 0.9855, 0.102], ["Hf", 0.5319, 0.5439, 0.689], ["O", 0.8637, 0.5268, 0.971], ["O", 0.4743, 0.9666, 0.5489], ["O", 0.2425, 0.8637, 0.4974], ["Hf", 0.4741, 0.9513, 0.9102], ["O", 0.176, 0.7743, 0.7082], ["O", 0.5898, 0.0042, 0.0434], ["Hf", 0.7096, 0.2843, 0.712], ["Hf", 0.4194, 0.408, 0.1035], ["O", 0.3054, 0.4131, 0.9647], ["O", 0.7133, 0.466, 0.6671], ["O", 0.9737, 0.7581, 0.9216], ["O", 0.4406, 0.0282, 0.2919], ["O", 0.4899, 0.8051, 0.0275], ["N", 0.3749, 0.6665, 0.6277]]}, "structure_after_r2scan": {"lattice_angstrom": [[11.595, 0.05, 0.124], [0.05, 11.285, 0.102], [0.124, 0.102, 11.207]], "sites_fractional": [["O", 0.3553, 0.8335, 0.8457], ["O", 0.9794, 0.9167, 0.7532], ["O", 0.7153, 0.6459, 0.1593], ["O", 0.8021, 0.3994, 0.1531], ["Al", 0.6775, 0.7917, 0.7322], ["Al", 0.548, 0.2928, 0.2944], ["Al", 0.8767, 0.886, 0.8828], ["Al", 0.2298, 0.1469, 0.6103], ["O", 0.4871, 0.1327, 0.8853], ["O", 0.9683, 0.8738, 0.4943], ["O", 0.1689, 0.927, 0.2644], ["Al", 0.7087, 0.1832, 0.4309], ["Hf", 0.1308, 0.3243, 0.2206], ["O", 0.3012, 0.1164, 0.4642], ["Al", 0.9226, 0.0739, 0.7346], ["Hf", 0.1388, 0.7881, 0.8957], ["Al", 0.1852, 0.0631, 0.852], ["O", 0.1256, 0.5546, 0.6445], ["O", 0.6931, 0.0286, 0.4604], ["Al", 0.7023, 0.4962, 0.2228], ["O", 0.1821, 0.7523, 0.0812], ["Al", 0.9283, 0.4033, 0.0475], ["O", 0.347, 0.243, 0.6501], ["Al", 0.8304, 0.242, 0.2143], ["O", 0.8359, 0.044, 0.8632], ["O", 0.7292, 0.5307, 0.3712], ["Al", 0.3502, 0.5552, 0.5033], ["Hf", 0.5939, 0.1981, 0.0106], ["O", 0.9202, 0.6214, 0.5033], ["O", 0.9389, 0.6759, 0.1614], ["O", 0.0754, 0.4756, 0.2966], ["O", 0.2305, 0.1606, 0.2114], ["O", 0.9619, 0.4025, 0.5037], ["Al", 0.945, 0.747, 0.4096], ["O", 0.3208, 0.456, 0.7325], ["O", 0.3415, 0.8061, 0.2276], ["O", 0.5552, 0.4435, 0.2305], ["O", 0.1203, 0.2664, 0.6335], ["O", 0.6414, 0.1332, 0.6693], ["Al", 0.8209, 0.9389, 0.5004], ["Hf", 0.3559, 0.8547, 0.6492], ["Hf", 0.8036, 0.4849, 0.5164], ["O", 0.1163, 0.3957, 0.814], ["Hf", 0.393, 0.6756, 0.9496], ["N", 0.2266, 0.625, 0.888], ["O", 0.3624, 0.9917, 0.0833], ["O", 0.4728, 0.4652, 0.5235], ["O", 0.6924, 0.257, 0.292], ["Hf", 0.5027, 0.894, 0.1848], ["N", 0.5263, 0.2224, 0.4459], ["Hf", 0.3853, 0.298, 0.8349], ["Al", 0.8366, 0.1774, 0.9491], ["Hf", 0.8328, 0.6827, 0.0177], ["O", 0.0498, 0.1234, 0.8135], ["O", 0.9767, 0.2813, 0.157], ["O", 0.0892, 0.2345, 0.3724], ["O", 0.6739, 0.8998, 0.2183], ["O", 0.1698, 0.9516, 0.9705], ["Hf", 0.171, 0.0752, 0.3635], ["Al", 0.23, 0.7886, 0.3561], ["O", 0.832, 0.8827, 0.0386], ["Hf", 0.9584, 0.2189, 0.508], ["O", 0.2382, 0.4465, 0.4997], ["Al", 0.0225, 0.2783, 0.7963], ["O", 0.7683, 0.2942, 0.5259], ["O", 0.6216, 0.6807, 0.6514], ["O", 0.5128, 0.3489, 0.9564], ["O", 0.8827, 0.0645, 0.5834], ["O", 0.0945, 0.0725, 0.5292], ["Hf", 0.0956, 0.906, 0.6152], ["O", 0.7664, 0.7751, 0.8542], ["N", 0.0938, 0.699, 0.3568], ["N", 0.4793, 0.2327, 0.1597], ["Al", 0.6995, 0.7534, 0.2785], ["Al", 0.1941, 0.4034, 0.6593], ["O", 0.4074, 0.5957, 0.1143], ["O", 0.2666, 0.1836, 0.8856], ["Al", 0.4644, 0.311, 0.5688], ["O", 0.561, 0.9034, 0.7597], ["O", 0.8971, 0.2432, 0.7085], ["N", 0.2361, 0.0032, 0.7022], ["O", 0.9386, 0.2914, 0.934], ["O", 0.8046, 0.8006, 0.3785], ["Al", 0.4175, 0.6656, 0.2524], ["Al", 0.4492, 0.0802, 0.442], ["Hf", 0.0798, 0.5344, 0.4675], ["Al", 0.1758, 0.4742, 0.9311], ["Al", 0.6197, 0.9942, 0.6119], ["Al", 0.2323, 0.8992, 0.1184], ["O", 0.3254, 0.6416, 0.3743], ["O", 0.5324, 0.3443, 0.7103], ["O", 0.8698, 0.1708, 0.3623], ["Hf", 0.0891, 0.6236, 0.1835], ["Al", 0.3724, 0.1195, 0.1772], ["O", 0.0835, 0.4689, 0.0634], ["O", 0.7374, 0.8877, 0.6252], ["Al", 0.2433, 0.6183, 0.7206], ["O", 0.5442, 0.7395, 0.2882], ["N", 0.7715, 0.1426, 0.0946], ["O", 0.5007, 0.5878, 0.8578], ["O", 0.7161, 0.2532, 0.8858], ["O", 0.2866, 0.3986, 0.2126], ["Al", 0.7394, 0.9849, 0.1021], ["Hf", 0.5276, 0.5451, 0.6867], ["O", 0.874, 0.529, 0.9678], ["O", 0.4752, 0.9666, 0.5532], ["O", 0.2416, 0.8637, 0.4953], ["Hf", 0.4758, 0.9559, 0.9087], ["O", 0.1761, 0.7741, 0.7115], ["O", 0.592, 0.0059, 0.0408], ["Hf", 0.7062, 0.2838, 0.7085], ["Hf", 0.4193, 0.4092, 0.1048], ["O", 0.3043, 0.4017, 0.969], ["O", 0.7076, 0.4684, 0.6651], ["O", 0.9778, 0.7607, 0.9251], ["O", 0.4386, 0.0263, 0.2939], ["O", 0.4915, 0.8074, 0.0244], ["N", 0.3712, 0.6672, 0.6268]]}, "run_times": ["r²SCAN and HSE06 on the channel's crystal in our DFT code (4 atoms): 11 s on 16 vCPUs (Intel Xeon).", "melt, quench and vibrations of the glass with PET-MAD, 6 runs (118 atoms): 2,426 to 2,753 s each on 4 vCPUs (AMD EPYC).", "r²SCAN relaxation of the glass in our DFT code, 6 runs (118 atoms): 127 to 663 s each on 16 vCPUs (AMD EPYC, Intel Xeon).", "levels of the glass in our DFT code, once with HSE06 and twice with dielectric-dependent PBE0, 6 runs (118 atoms): 351 to 636 s each on 16 vCPUs (AMD EPYC, Intel Xeon).", "melt and quench of the insulator on the channel with PET-MAD, 10 runs (295 atoms): 734 to 1,758 s each on 16 vCPUs (AMD EPYC, Intel Xeon).", "r²SCAN relaxation of the stack in our DFT code, 10 runs (385 atoms): 354 to 720 s each on 16 vCPUs (AMD EPYC, Intel Xeon)."]}